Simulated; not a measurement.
{"formula": "ZrNi9Zn2", "space_group": "R-3m", "property": "relaxed structure and formation energy", "method": {"name": "r²SCAN", "program": "dft", "known_error": "On magnetic metals in our tests, it missed measured formation enthalpies by 0.08 eV per atom and volumes by 2% on average. Its competing phases and elements may have used any of our builds. Put on one zero, their energies agreed within 0.13 meV per atom in nine of ten, but about one magnetic run in fifty ended in another state."}, "notes": ["A learned potential took the relaxation's first steps, and DFT finished it. No distortion of lower symmetry was looked for, except any that an order of spins or orbitals brings, so the crystal may be unstable against one.", "The hull is built from a list of measured and predicted phases of these elements, in the same method. Most of those were relaxed by a learned potential and then loosely by DFT, which in a few left the potential's cell as it was.", "In our tests the cohesive energies of 22 transition metals missed by 0.4 eV per atom on average, and a compound carries its elements' errors in proportion.", "The states at the Fermi level are averaged over about 0.1 eV.", "A label such as Ni1 counts that element's sites, in the structure's order.", "The formation energy is relative to ω-Zr (lower in r²SCAN than its usual form), ferromagnetic fcc Ni and hcp Zn."], "caution": "Some of these results are doubtful; see the notes after them.", "values": {"formation_energy_eV_per_atom": -0.147, "energy_above_hull_meV_per_atom": 95, "cohesive_energy_eV_per_atom": 4.36, "band_gap_eV": 0.0, "states_at_fermi_level_per_eV_per_atom": 0.78, "unenhanced_sommerfeld_coefficient_mJ_per_K2_per_mol_of_atoms": 1.85, "density_g_per_cm3": 8.56, "volume_Å3_per_atom": 12.13, "magnetic_order": "ferromagnetic", "kind_of_order_is_decided_in_this_method": false, "net_moment_μB_per_formula_unit": 2.85, "dimensions_of_bonding": 3, "is_polar": false, "nearest_neighbours_Å": {"Ni–Ni": 2.31, "Ni–Zn": 2.7, "Zr–Ni": 2.71}, "neighbours": {"Zr": "18 Ni (6 at 2.71 and 12 at 3.06 Å) and 2 Zn at 3.31 Å", "Ni1": "6 Ni at 2.32 Å and 6 Zn at 2.75 Å [icosahedron]", "Ni2": "9 Ni (3 at 2.37, 3 at 2.39 and 3 at 2.71 Å) and 3 Zr at 2.71 Å", "Ni3": "7 Ni at 2.31 to 2.39 Å, 3 Zn (2 at 2.70 and 1 at 2.74 Å) and 2 Zr at 3.06 Å [icosahedron]", "Zn": "12 Ni (6 at 2.70, 3 at 2.74 and 3 at 2.75 Å), 3 Zn at 2.90 Å and 1 Zr at 3.31 Å"}, "lowest_mixture_of_other_formulas": [{"formula": "ZrNi4Zn", "space_group": "F-43m", "share_of_atoms": 0.5, "formation_energy_eV_per_atom": -0.399, "structure_is_from": "the Materials Project"}, {"formula": "Ni", "share_of_atoms": 0.333}, {"formula": "NiZn", "space_group": "P4/mmm", "share_of_atoms": 0.167, "formation_energy_eV_per_atom": -0.254, "structure_is_from": "the Materials Project"}], "energy_above_that_mixture_meV_per_atom": 95}, "structure": {"cell": {"a": 4.685, "c": 22.972}, "sites": [["Zr", "3a", 0, 0, 0], ["Ni", "3b", 0, 0, 0.5], ["Ni", "6c", 0, 0, 0.3344], ["Ni", "18h", 0.1645, 0.8355, 0.248], ["Zn", "6c", 0, 0, 0.144]], "relaxed_in": "r²SCAN", "before_relaxation": {"source": "a calculated one from the Alexandria database", "space_group": "R-3m", "cell": {"a": 4.738, "c": 23.259}, "sites": [["Zr", "3a", 0, 0, 0], ["Ni", "3b", 0, 0, 0.5], ["Ni", "6c", 0, 0, 0.3343], ["Ni", "18h", 0.1646, 0.8354, 0.248], ["Zn", "6c", 0, 0, 0.1437]]}}, "notes_on_the_results": {"notes": ["Another structure of this formula, one from Alexandria in space group P4/mmm, lies 60 meV per atom below the crystal. That structure has a formation energy of −0.207 eV per atom and 11.6 Å³ per atom, and is listed with 12 atoms in its primitive cell. On its own mesh of k-points, that structure's gap is zero in r²SCAN.", "The magnetic order is undecided, since the lowest states are too close to rank with confidence. DFT often gives a metal weak moments that the real one lacks, so this one's may not be real."]}, "run_times": {"relaxation_and_ground_state": ["The learned potential PET-OMat, first guess at the structure, which DFT may not use (12 atoms): 7 s on 4 vCPUs (Intel Xeon).", "r²SCAN single point, 9 runs (12 atoms): from 5 s (256 k-points, light settings) to 26 s (256 k-points, spin-polarised, light settings) on 4 vCPUs (AMD EPYC), summing to 2.0 min.", "r²SCAN single point, 7 runs (spin-polarised): from 10 s (24 atoms, 128 k-points, light settings) to 49 s (24 atoms, 392 k-points) on 16 vCPUs, summing to 3.1 min.", "r²SCAN relaxation, 3 runs (spin-polarised): from 14 s (12 atoms, 256 k-points, 5 steps) to 74 s (24 atoms, 392 k-points, 4 steps) on 16 vCPUs, summing to 1.8 min.", "r²SCAN single point with band energies (12 atoms, 784 k-points, bands at 154 k-points, spin-polarised): 17 s on 16 vCPUs (AMD EPYC).", "Together these used 91 vCPU-minutes."]}}